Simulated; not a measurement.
{"title": "Ligand exchange on a hydrogen-ended face, on Si(100)-(2×1), with one H on each dimer atom: SnMe(NMe₂)₃ binds at Si–H and loses NMe₂ as HNMe₂", "sort": "ligand exchange on a hydrogen-ended face", "process": "Steps of this sort occur in a precursor's half-cycle of atomic layer deposition. These molecules and this surface are one of many combinations that were calculated for comparison, and need not be a working process.", "equation": "Si–H* + SnMe(NMe₂)₃ → Si–SnMe(NMe₂)₂* + HNMe₂", "notation": "A star marks what is bound to the surface. Me is methyl and NMe₂ is dimethylamido.", "surface": "Si(100)-(2×1), with one H on each dimer atom", "molecules": ["SnMe(NMe₂)₃, tris(dimethylamido)(methyl)tin", "HNMe₂, dimethylamine"], "series": [{"series": "on several surfaces: SnMe(NMe₂)₃ binds at X–H and loses NMe₂ as HNMe₂", "what_changes": "the surface", "here": "Si(100)-(2×1), with one H on each dimer atom"}, {"series": "on Si(100)-(2×1), with one H on each dimer atom: MMe(NMe₂)₃ binds at Si–H and loses NMe₂ as HNMe₂", "what_changes": "the central atom M", "here": "Sn"}, {"series": "on Si(100)-(2×1), with one H on each dimer atom: a precursor of Sn binds at Si–H and loses NMe₂ as HNMe₂", "what_changes": "the rest of the precursor", "here": "SnMe(NMe₂)₃"}], "method": {"slab": "The slab was cut from the bulk crystal, with 7 atomic layers and an H-capped back. The lowest 2 layers and their H are held. The cell has r²SCAN+rVV10's own lattice constants. This is the flat monohydride, whereas a wafer that was last cleaned in HF is rougher and richer in H. For this record DFT relaxed all but the 32 held atoms of the slab's 80 (Si₅₆H₂₄), in a periodic cell of 10.87 by 10.87 Å at 90° (1.18 nm²) that is 30 Å high. Any DFT that went into making the slab beforehand, as for its lattice constants, was done in our DFT code, another plane-wave PAW code.", "dft": "Plane-wave PAW DFT in VASP 6.6.1, with a cutoff of 500 eV, a 2×2 mesh of k-points shifted from Γ by 0.5 and 0.5 of a step, Gaussian smearing of 0.01 eV and a dipole correction. Each gas is one molecule in a box, at the same cutoff. The PAW datasets are VASP's C_GW_new, H_GW, N_GW_new, Si and Sn_d, whose projectors are applied in real space on slabs. Structures were converged on r²SCAN+rVV10's own forces, to 0.03 eV/Å unless a doubt says otherwise, by our optimiser, in which a learned potential only chooses the next point. Each energy is then a single point from a fresh start, with its total moment held at a whole number. Where a closed shell on a slab had orbitals that polarise easily, or a narrow gap, a start with opposed moments was tried too, and a triplet if that won, if the gap was narrow or, in r²SCAN+rVV10, if one atom had filled and empty levels close together. A molecule with a small gap was tried at other total moments. Other methods began from r²SCAN+rVV10's moments, and on a slab kept an open shell's total. The lowest state is given, and that search can miss a lower one. The values in HSE06-D3(BJ), rev-vdW-DF2 and RPBE are such single points on r²SCAN+rVV10's structures, and not those methods' own minima or saddles. RPBE has no dispersion term, so can put a state that dispersion binds, as it does a large adsorbed molecule, far too high. Short launches in RPBE start each run, seed its spins, and print the charges of r²SCAN+rVV10's orbitals, which they then hold still. Their energies and forces, of which VASP can warn, aren't used.", "search": "Paths were searched with the potential PET-MAD (PET-MAD-S 1.6, learned from r²SCAN without spin), with D3(BJ) added. From 2 choices of reacting atoms it relaxed 224 poses with the bonds half made, tried to climb from 32 of them to saddles, and drove the bonds from 20 other starts, and found 17 paths, repeats included. A second learned potential made 149 further searches for saddles and relaxed 200 poses of the adsorbed gas. The path that is given began as the second potential's proposal. 5 of the lowest paths were then tried in DFT. The record gives one that runs downhill from the gas if there is one, and otherwise the lowest, preferring those without side reactions. Each saddle has a negative curvature in DFT, and was followed down on both sides. A lower path, or another reaction altogether, may exist. Any barrier between the gas and the path's start wasn't searched for in DFT.", "clusters": "A value “on a cluster” is the slab's in HSE06-D3(BJ), plus the named method's less HSE06-D3(BJ)'s on C7H31N3Si4Sn, which is cut from each structure around the reacting atoms, with H on its 8 cut bonds. A gas is its own cluster. Those runs are PySCF's, all-electron and scalar-relativistic (X2C), with density fitting and no counterpoise correction. The functionals are in x2c-TZVPPall with added diffuse functions, and the VV10 and rVV10 terms are evaluated on densities that were converged without them. Whatever the cluster leaves out, such as most of a molecule's binding by dispersion, stays the hybrid's. As a test of the cut, the change from r²SCAN+rVV10 to HSE06-D3(BJ) in the barrier differs by 0.00 eV between cluster and slab, or 0% of that value. In six other cases, ωB97M-V's values on a cluster lay a mean 0.07 eV (6%) from its values on the whole slab in our DFT code, mostly binding more, and 0.19 eV (25%) for one adsorption.", "zero_point_terms": "They are harmonic, from the vibrations of 12 atoms at and around the reacting bonds, with all the others held. Each is for r²SCAN+rVV10's own states, and needn't suit a method whose value is between others. None is given for a value whose free molecule isn't wholly among those atoms. DFT's are from central differences of 0.03 Å, which soften the turning of an X–H, so that a free H₂'s or HF's reads up to about 200i cm⁻¹. "}, "known_errors": ["This sort of step hasn't been checked against measurements. Where 17 of our saddles' energies from the gas were set against experiments, mostly for small molecules on silicon and metals, r²SCAN+rVV10 was off by 0.38 eV on average (70% of their mean size), and too low in 16. On the same structures the error was 0.30 eV (55%) in rev-vdW-DF2, 0.28 eV (51%) in RPBE. These checks, and any counts of repeated searches, are from calculations in our DFT code, another code. On our DFT code's structures for 81 cases, VASP's barriers and energies differed from that code's by a mean 0.016 eV in r²SCAN+rVV10 (1.4% of their mean size), by 0.009 eV or less in HSE06-D3(BJ) and RPBE (under 1%), and by 0.031 eV in rev-vdW-DF2 (3%). In the 38 quickest of 64 cases that were repeated whole, r²SCAN+rVV10's values differed by a median 0.013 eV (1%). But three of those searches ended with another path or site, and had values up to fourfold, or 1.5 eV, apart.", "In 97 random steps of this kind, searched with one potential, a second search with twice the tries found a path more than 0.1 eV lower, or one with no barrier, in 16, where barriers averaged 0.9 eV. Three slower ones hadn't ended, and neither search can find a mechanism that wasn't among its routes.", "In our DFT code, a finer k-mesh moved barriers and reaction energies by under 0.01 eV on average (under 1%), and by 0.17 eV at most.", "Energies are electronic ones, extrapolated to no smearing, with no zero-point, thermal or entropy terms and no spin–orbit coupling. They hold for this slab and coverage, and the slab's size wasn't varied for this case."], "reacting_bonds": {"site_and_mechanism": "at a SiH bonded to three Si, with that group's own hydrogen", "bonds_to_form": ["H79–N96", "Sn81–Si55"], "bonds_to_break": ["Si55–H79"], "bonds_free_to_break_or_stay": ["Sn81–N96"]}, "outcome": "One saddle was found on the path.", "values": [{"quantity": "barrier", "definition": "The energy of the saddle less that of the path's start.", "eV": {"r²SCAN+rVV10": 0.38, "HSE06-D3(BJ)": 0.4, "rev-vdW-DF2": 0.33, "RPBE": 0.47, "ωB97M-V on a cluster": 0.63}, "agreement": "The slab's 3 methods with dispersion span 0.07 eV, or 18% of r²SCAN+rVV10's value.", "zero_point_term_to_add_eV": {"r²SCAN+rVV10": -0.05}}, {"quantity": "saddle's energy from the gas", "definition": "The energy of the saddle less that of the reactants apart. It's negative where the saddle lies below the gas's level.", "eV": {"r²SCAN+rVV10": -0.23, "HSE06-D3(BJ)": -0.34, "rev-vdW-DF2": -0.28, "RPBE": 1.0, "ωB97M-V on a cluster": -0.08}, "agreement": "The slab's 3 methods with dispersion agree on the sign, and span 0.11 eV, or 48% of r²SCAN+rVV10's value. RPBE, without dispersion, has the opposite sign to r²SCAN+rVV10."}, {"quantity": "reverse barrier", "definition": "The energy of the saddle less that of the path's end.", "eV": {"r²SCAN+rVV10": 1.0, "HSE06-D3(BJ)": 1.13, "rev-vdW-DF2": 0.97, "RPBE": 0.83, "ωB97M-V on a cluster": 1.2}, "agreement": "The slab's 3 methods with dispersion span 0.16 eV, or 16% of r²SCAN+rVV10's value.", "zero_point_term_to_add_eV": {"r²SCAN+rVV10": -0.17}}, {"quantity": "largest rise", "definition": "Each method's own largest rise from one state to a later one, between the reactants and the products, among the states that it calculated. In r²SCAN+rVV10 it's from the path's start to the saddle.", "eV": {"r²SCAN+rVV10": 0.38, "HSE06-D3(BJ)": 0.4, "rev-vdW-DF2": 0.33, "RPBE": 1.0, "ωB97M-V on a cluster": 0.63}, "agreement": "The slab's 3 methods with dispersion span 0.07 eV, or 18% of r²SCAN+rVV10's value.", "zero_point_term_to_add_eV": {"r²SCAN+rVV10": -0.05}}, {"quantity": "adsorption energy", "definition": "The energy of the path's start less that of the reactants apart. It's negative where the gas binds, before it reacts. Only places near the reacting sites were searched.", "eV": {"r²SCAN+rVV10": -0.61, "HSE06-D3(BJ)": -0.75, "rev-vdW-DF2": -0.61, "RPBE": 0.52, "ωB97M-V on a cluster": -0.71}, "agreement": "The slab's 3 methods with dispersion agree on the sign, and span 0.14 eV, or 23% of r²SCAN+rVV10's value. RPBE, without dispersion, has the opposite sign to r²SCAN+rVV10."}, {"quantity": "reaction energy", "definition": "The energy of the products apart less that of the reactants apart. It's negative where the step releases energy. The surface after was relaxed from this path's end, and may not be in its lowest form.", "eV": {"r²SCAN+rVV10": -1.0, "HSE06-D3(BJ)": -1.27, "rev-vdW-DF2": -1.04, "RPBE": -0.3, "ωB97M-V on a cluster": -1.07}, "agreement": "The slab's 3 methods with dispersion agree on the sign, and span 0.27 eV, or 27% of r²SCAN+rVV10's value. RPBE, without dispersion, has the same sign as r²SCAN+rVV10."}, {"quantity": "reaction energy before anything leaves", "definition": "The energy of the path's end less that of the reactants apart.", "eV": {"r²SCAN+rVV10": -1.23, "HSE06-D3(BJ)": -1.47, "rev-vdW-DF2": -1.25, "RPBE": 0.17, "ωB97M-V on a cluster": -1.28}, "agreement": "The slab's 3 methods with dispersion agree on the sign, and span 0.24 eV, or 20% of r²SCAN+rVV10's value. RPBE, without dispersion, has the opposite sign to r²SCAN+rVV10."}, {"quantity": "desorption energy of what leaves", "definition": "The energy of the products apart less that of the path's end. It includes the surface's relaxation afterwards, and no barrier to it was searched for.", "eV": {"r²SCAN+rVV10": 0.22, "HSE06-D3(BJ)": 0.21, "rev-vdW-DF2": 0.21, "RPBE": -0.47, "ωB97M-V on a cluster": 0.21}, "agreement": "The slab's 3 methods with dispersion agree on the sign, and span 0.01 eV, or 5% of r²SCAN+rVV10's value. RPBE, without dispersion, has the opposite sign to r²SCAN+rVV10."}], "rate_constants": {"about": "log₁₀ of rates in s⁻¹ over one saddle at one site, by harmonic transition-state theory. Each takes its method's energies, and r²SCAN+rVV10's quantum vibrations of the atoms that the zero-point terms cover, with those under 50 cm⁻¹ raised to that. The spread is that of the methods with dispersion. It isn't the whole error, since tunnelling, other paths, anharmonic motion and the other atoms' entropy are left out. None is given where a barrier is too low for the theory, or from a molecule that the method binds by under 3kT. They haven't been checked against measurements, and aren't rates of growth or etching.", "tables": [{"of": "From the path's start over the saddle. The molecule can desorb instead, so this doesn't rank gases by how readily they react.", "rates": [{"celsius": 100, "log10_per_second": {"r²SCAN+rVV10": 8.2, "HSE06-D3(BJ)": 8.0, "rev-vdW-DF2": 8.9, "RPBE": null, "ωB97M-V on a cluster": 4.9}, "spread_in_decades": 4.0}, {"celsius": 200, "log10_per_second": {"r²SCAN+rVV10": 9.2, "HSE06-D3(BJ)": 9.1, "rev-vdW-DF2": 9.8, "RPBE": null, "ωB97M-V on a cluster": 6.6}, "spread_in_decades": 3.2}, {"celsius": 300, "log10_per_second": {"r²SCAN+rVV10": 9.9, "HSE06-D3(BJ)": 9.7, "rev-vdW-DF2": 10.3, "RPBE": null, "ωB97M-V on a cluster": 7.7}, "spread_in_decades": 2.6}, {"celsius": 400, "log10_per_second": {"r²SCAN+rVV10": 10.3, "HSE06-D3(BJ)": 10.2, "rev-vdW-DF2": 10.7, "RPBE": null, "ωB97M-V on a cluster": 8.5}, "spread_in_decades": 2.2}]}, {"of": "Backwards from the path's end over the saddle. The molecule can desorb instead, so this doesn't rank gases by how readily they react.", "rates": [{"celsius": 100, "log10_per_second": {"r²SCAN+rVV10": 1.6, "HSE06-D3(BJ)": -0.2, "rev-vdW-DF2": 2.0, "RPBE": null, "ωB97M-V on a cluster": -1.2}, "spread_in_decades": 3.2}, {"celsius": 200, "log10_per_second": {"r²SCAN+rVV10": 4.0, "HSE06-D3(BJ)": 2.6, "rev-vdW-DF2": 4.3, "RPBE": null, "ωB97M-V on a cluster": 1.8}, "spread_in_decades": 2.5}, {"celsius": 300, "log10_per_second": {"r²SCAN+rVV10": 5.6, "HSE06-D3(BJ)": 4.4, "rev-vdW-DF2": 5.8, "RPBE": null, "ωB97M-V on a cluster": 3.8}, "spread_in_decades": 2.0}, {"celsius": 400, "log10_per_second": {"r²SCAN+rVV10": 6.7, "HSE06-D3(BJ)": 5.7, "rev-vdW-DF2": 6.9, "RPBE": null, "ωB97M-V on a cluster": 5.2}, "spread_in_decades": 1.7}]}]}, "notes": ["Where two minima follow each other on the path, the saddle between them wasn't located. They can differ in conformation or in bonding.", "A separate search over sites and conformers found no product of this equation alone that lies more than 0.05 eV below this path's.", "HSE06-D3(BJ)'s exact exchange is on VASP's coarser grid (PRECFOCK = Fast). "], "states": {"about": "All of these are r²SCAN+rVV10's, unless a key names another method. An atom's number is its place in the cell, and a bonded neighbour is any atom within about 1.3 times the sum of the covalent radii, which at a saddle can be a mere contact. Energies count from the surface before the step, with any arriving gas far away. An imaginary wavenumber is from DFT's curvature along a direction that the optimiser's model gave, so its size is roughly a lower limit. Stiff vibrations are the harmonic ones above 1300 cm⁻¹, of the atoms around the reacting bonds alone. A slab's gap and edges are those of the whole thin slab at its k-points, surface states and underside included, so they aren't the material's own. Those points omit Γ, so they can overstate even the slab's gap, and serve only to compare states. Where a molecule has no bound empty level, its LUMO is a state of its box. The dipole is the whole cell's, and is positive where its positive end is on top. Bader's charges are left out where their basins were doubtful, and on a slab with covalent bonds between like atoms, where their signs can mislead. Hirshfeld's are on another scale, and are usually several times smaller. ", "in_order": [{"state": "the surface before the step", "is": "a minimum", "lengths_Å": {"Si55–H79": 1.49}, "stiff_vibrations_per_cm": [2156], "bonded_neighbours_Å": {"Si55": "H79 1.49, Si47 2.35, Si42 2.36, Si54 2.41", "H79": "Si55 1.49"}, "hirshfeld_charges_e": {"Si55": 0.07, "H79": -0.07}, "gap_eV": {"r²SCAN+rVV10": 1.69, "HSE06-D3(BJ)": 2.12}, "band_edges_from_the_vacuum_eV": {"r²SCAN+rVV10": {"highest_filled": -5.26, "lowest_empty": -3.56}, "HSE06-D3(BJ)": {"highest_filled": -5.5, "lowest_empty": -3.38}}, "dipole_e_Å": 0.04}, {"state": "the arriving gas", "is": "a molecule of SnC₇H₂₁N₃", "lengths_Å": {"Sn81–N96": 2.04}, "bonded_neighbours_Å": {"Sn81": "N105 2.03, N87 2.04, N96 2.04, C82 2.14", "N96": "C97 1.45, C95 1.45, Sn81 2.04"}, "hirshfeld_charges_e": {"Sn81": 0.63, "N96": -0.21}, "homo_lumo_gap_eV": {"r²SCAN+rVV10": 3.95, "HSE06-D3(BJ)": 4.54}}, {"state": "the path's start", "is": "a minimum", "energy_eV": -0.61, "lengths_Å": {"H79–N96": 2.54, "Sn81–Si55": 4.69, "Si55–H79": 1.5, "Sn81–N96": 2.03}, "stiff_vibrations_per_cm": [2124], "bonded_neighbours_Å": {"Si55": "H79 1.50, Si47 2.35, Si42 2.36, Si54 2.41", "H79": "Si55 1.50", "Sn81": "N105 2.03, N96 2.03, N87 2.04, C82 2.14", "N96": "C97 1.44, C95 1.44, Sn81 2.03"}, "hirshfeld_charges_e": {"Si55": 0.07, "H79": -0.06, "Sn81": 0.62, "N96": -0.2}, "gap_eV": {"r²SCAN+rVV10": 1.18, "HSE06-D3(BJ)": 1.99}, "dipole_e_Å": 0.07}, {"state": "the saddle", "is": "a saddle", "energy_eV": -0.23, "lengths_Å": {"H79–N96": 1.37, "Sn81–Si55": 4.38, "Si55–H79": 1.79, "Sn81–N96": 2.12}, "angles_deg": {"Si55–H79–N96": 168, "Sn81–N96–H79": 105, "H79–Si55–Sn81": 22, "N96–Sn81–Si55": 42}, "imaginary_wavenumber_per_cm": 928, "bonded_neighbours_Å": {"Si55": "H79 1.79, Si47 2.37, Si42 2.37, Si54 2.41", "H79": "Si55 1.79", "Sn81": "N87 2.02, N105 2.02, N96 2.12, C82 2.13", "N96": "C95 1.46, C97 1.47, Sn81 2.12"}, "hirshfeld_charges_e": {"Si55": -0.03, "H79": -0.01, "Sn81": 0.64, "N96": -0.12}, "gap_eV": {"r²SCAN+rVV10": 1.63, "HSE06-D3(BJ)": 2.09}, "dipole_e_Å": 0.82}, {"state": "intermediate 1", "is": "a minimum", "energy_eV": -0.35, "lengths_Å": {"H79–N96": 1.09, "Sn81–Si55": 4.25, "Si55–H79": 2.17, "Sn81–N96": 2.19}}, {"state": "the path's end", "is": "a minimum", "energy_eV": -1.23, "lengths_Å": {"H79–N96": 1.02, "Sn81–Si55": 2.64, "Si55–H79": 3.69, "Sn81–N96": 3.9}, "stiff_vibrations_per_cm": [1447, 3465], "bonded_neighbours_Å": {"Si55": "Si42 2.37, Si47 2.37, Si54 2.41, Sn81 2.64", "H79": "N96 1.02", "Sn81": "N87 2.05, N105 2.05, C82 2.17, Si55 2.64", "N96": "H79 1.02, C97 1.45, C95 1.45"}, "hirshfeld_charges_e": {"Si55": -0.01, "H79": 0.07, "Sn81": 0.49, "N96": -0.14}, "gap_eV": {"r²SCAN+rVV10": 1.3, "HSE06-D3(BJ)": 2.03}, "dipole_e_Å": 0.06}, {"state": "the surface after the step", "is": "a minimum", "lengths_Å": {"Sn81–Si55": 2.6}, "bonded_neighbours_Å": {"Si55": "Si47 2.36, Si42 2.36, Si54 2.41, Sn81 2.60", "Sn81": "N87 2.05, N105 2.05, C82 2.16, Si55 2.60"}, "hirshfeld_charges_e": {"Si55": -0.01, "Sn81": 0.48}, "gap_eV": {"r²SCAN+rVV10": 1.37, "HSE06-D3(BJ)": 2.11}, "band_edges_from_the_vacuum_eV": {"r²SCAN+rVV10": {"highest_filled": -4.89, "lowest_empty": -3.52}, "HSE06-D3(BJ)": {"highest_filled": -5.49, "lowest_empty": -3.39}}, "dipole_e_Å": 0.07}, {"state": "the leaving gas", "is": "a molecule of C₂H₇N", "lengths_Å": {"H79–N96": 1.01}, "stiff_vibrations_per_cm": [1473, 3490], "bonded_neighbours_Å": {"H79": "N96 1.01", "N96": "H79 1.01, C97 1.45, C95 1.45"}, "hirshfeld_charges_e": {"H79": 0.1, "N96": -0.17}, "homo_lumo_gap_eV": {"r²SCAN+rVV10": 5.13, "HSE06-D3(BJ)": 5.61}}]}, "structures": {"about": "Positions in Å of the reacting groups and the atoms that hold them, with the vacuum along +z. The slab is periodic in its plane, so two bonded atoms may be printed a cell apart. The minima and saddles are r²SCAN+rVV10's.", "the path's start": "Si42 6.87 9.44 13.72; Si47 9.59 12.15 13.73; Si54 10.37 8.66 14.93; Si55 8.66 10.36 14.94; H79 8.27 10.73 16.34; Sn81 6.60 11.70 18.94; C82 5.05 10.93 17.67; H83 4.72 9.94 18.00; H84 5.42 10.86 16.65; H85 4.21 11.62 17.70; C86 6.69 12.51 21.82; N87 5.79 12.08 20.78; C88 4.78 11.16 21.28; H89 7.22 11.68 22.32; H90 7.45 13.19 21.41; H91 6.14 13.06 22.60; H92 4.11 10.84 20.48; H93 4.16 11.67 22.04; H94 5.20 10.26 21.76; C95 9.52 10.78 19.21; N96 8.17 10.42 18.86; C97 8.00 9.03 18.55; H98 9.58 11.84 19.49; H99 10.22 10.62 18.37; H100 9.90 10.19 20.06; H101 6.97 8.80 18.29; H102 8.63 8.72 17.69; H103 8.28 8.38 19.40; C104 6.78 14.73 18.89; N105 7.47 13.50 18.57; C106 8.42 13.64 17.50; H107 6.05 14.56 19.69; H108 7.50 15.49 19.24; H109 6.25 15.16 18.02; H110 9.16 14.42 17.74; H111 8.96 12.71 17.33; H112 7.95 13.93 16.53", "the saddle": "Si42 6.92 9.47 13.75; Si47 9.57 12.11 13.76; Si54 10.34 8.69 14.91; Si55 8.64 10.39 15.09; H79 8.38 10.56 16.85; Sn81 6.70 11.69 18.80; C82 5.02 10.98 17.68; H83 4.73 9.98 18.02; H84 5.31 10.94 16.63; H85 4.19 11.67 17.80; C86 7.39 12.02 21.72; N87 6.36 11.60 20.79; C88 5.42 10.66 21.35; H89 7.98 11.17 22.11; H90 8.08 12.71 21.24; H91 6.94 12.53 22.58; H92 4.67 10.36 20.62; H93 4.89 11.10 22.21; H94 5.91 9.74 21.72; C95 9.64 10.78 18.70; N96 8.31 10.44 18.21; C97 8.02 9.01 18.37; H98 9.78 11.86 18.72; H99 10.40 10.34 18.04; H100 9.80 10.39 19.72; H101 7.06 8.77 17.90; H102 8.80 8.42 17.86; H103 7.99 8.72 19.42; C104 6.94 14.66 19.11; N105 7.60 13.48 18.58; C106 8.29 13.75 17.34; H107 6.41 14.42 20.04; H108 7.68 15.44 19.33; H109 6.22 15.10 18.40; H110 9.09 14.50 17.50; H111 8.77 12.85 16.94; H112 7.63 14.15 16.55", "the path's end": "Si42 6.89 9.45 13.73; Si47 9.58 12.14 13.76; Si54 10.35 8.66 14.96; Si55 8.65 10.36 15.03; H79 11.55 11.11 17.19; Sn81 7.62 10.76 17.43; C82 5.47 10.81 17.26; H83 5.03 9.94 17.75; H84 5.15 10.81 16.21; H85 5.10 11.72 17.74; C86 9.11 9.35 19.71; N87 7.87 9.43 18.97; C88 7.25 8.12 18.85; H89 9.83 8.64 19.28; H90 9.60 10.33 19.74; H91 8.90 9.02 20.74; H92 6.30 8.18 18.33; H93 7.05 7.72 19.86; H94 7.89 7.38 18.33; C95 11.59 12.09 18.95; N96 11.45 10.87 18.17; C97 12.45 9.88 18.53; H98 10.81 12.80 18.66; H99 12.58 12.56 18.86; H100 11.44 11.85 20.01; H101 12.40 9.03 17.85; H102 13.49 10.27 18.52; H103 12.25 9.52 19.55; C104 7.85 12.80 19.60; N105 8.30 12.51 18.24; C106 8.27 13.70 17.43; H107 7.82 11.88 20.19; H108 8.56 13.49 20.08; H109 6.86 13.27 19.63; H110 9.01 14.44 17.79; H111 8.53 13.47 16.38; H112 7.29 14.21 17.42"}, "run_times": ["search for the step's paths with the learned potential PET-MAD and D3(BJ) (112 atoms): 4,494 s on 16 vCPUs (AMD EPYC).", "first guesses at the step's saddles with the learned potential PET-MAD and D3(BJ) (112 atoms): 460 s on 16 vCPUs (AMD EPYC).", "searches for saddles and their ends with a learned potential, and not DFT, 3 runs (112 atoms): 14 to 126 s each on one shared H100.", "relaxations with a learned potential, and not DFT, 2 runs (102 to 112 atoms): 30 to 46 s each on one shared H100.", "checks of the proposed structures with the learned potential PET-MAD and D3(BJ), 2 runs (112 atoms): 43 to 310 s each on 8 vCPUs (AMD EPYC, Intel Xeon).", "search for the lowest product with the learned potential PET-MAD and D3(BJ) (112 atoms): 432 s on 16 vCPUs (Intel Xeon).", "single points of a molecule or a capped cluster in HSE06-D3(BJ), ωB97M-V, r²SCAN+rVV10, in a triple-zeta basis, in PySCF, 2 runs (10 to 14 atoms): 35 to 55 s each on 8 vCPUs (AMD EPYC).", "single points of a molecule or a capped cluster in HSE06-D3(BJ), ωB97M-V, r²SCAN+rVV10, in a triple-zeta basis, in PySCF, 5 runs (32 to 46 atoms): 237 to 641 s each on 16 vCPUs (AMD EPYC, Intel Xeon)."]}